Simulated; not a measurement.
{"formula": "CeTcPO", "space_group": "P4/nmm", "property": "magnetic ground state among collinear orders", "method": {"name": "r²SCAN", "program": "dft", "known_error": "On compounds of Ce, Yb and the actinides in our tests, it told rightly whether a magnet has a net moment or is an antiferromagnet in 29 of 41, and gave moments to 30 of 43 that have no magnetic order. Its competing phases and elements may have used any of our builds. Put on one zero, their energies agreed within 0.13 meV per atom in nine of ten, but about one magnetic run in fifty ended in another state."}, "notes": ["The moments are spins alone, and a site's is that within a sphere whose radius is about 0.4 of its atom's shortest bond.", "The polarisation is averaged over about 0.1 eV.", "r²SCAN leaves the 4f electron of trivalent Ce at the Fermi level, which can make an insulator a metal. A partly filled 4f shell has several states in r²SCAN, and a calculation can end in one that is up to 0.1 eV per atom above the lowest.", "r²SCAN can give a metal moments that are too large, or that the real one lacks, and can choose the wrong order.", "The moment on Ce is the spin alone, without the orbital moment, which opposes the spin and is usually larger."], "caution": "Some of these results are doubtful; see the notes after them.", "values": {"magnetic_order": "ferromagnetic", "kind_of_order_is_decided_in_this_method": true, "net_moment_μB_per_formula_unit": 0.42, "magnetisation_T": 0.074, "site_moments_μB": {"Ce": 0.59, "Tc": -0.21}, "spin_polarisation_at_fermi_level_percent": 67, "list_of_orders": [{"order": "parallel spins (0.1 μB on Tc)", "energy_meV_per_magnetic_atom": 0}, {"order": "spins opposed in all of the Ce–Ce pairs at 3.73 Å (no moment on Tc)", "energy_meV_per_magnetic_atom": 9.2}, {"order": "spins opposed in 1/4 of the Ce–Ce pairs at 3.73 Å (no moment on Tc)", "energy_meV_per_magnetic_atom": 10.6}]}, "structure": {"origin_choice": 2, "cell": {"a": 3.985, "c": 8.27}, "sites": [["Ce", "2c", 0.25, 0.25, 0.3523], ["Tc", "2a", 0.75, 0.25, 0], ["P", "2c", 0.25, 0.25, 0.847], ["O", "2b", 0.75, 0.25, 0.5]], "relaxed_in": "r²SCAN", "starting_structure": "a calculated one from the Alexandria database"}, "ground_state": {"method": "r²SCAN", "program": "dft", "energy_above_hull_meV_per_atom": 0}, "notes_on_the_results": {"notes": ["By their coarse meshes of k-points, the list's energies can be several meV off.", "This is the lowest state found from eight collinear starts. The list's distances and energies, per Ce, are from rougher runs with fewer k-points, on the structure relaxed from parallel spins. With the full k-points, and relaxed only where that promised a gain, the best other state (spins opposed in all of the Ce–Ce pairs at 3.73 Å and all of Ce–Tc at 3.53 Å) lies 10.4 meV per Ce higher. The list leaves out further states, from +17.4 up."]}}